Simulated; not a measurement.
{"formula": "Pd8Sn2S", "space_group": "Immm", "property": "Mössbauer parameters", "of": {"nucleus": "119Sn"}, "method": {"name": "r²SCAN", "program": "dft", "known_error": "In our tests its isomer shifts missed 27 measured ones by 0.12 mm/s on average, and its splittings were typically a quarter off, and too large for tin(II)."}, "notes": ["The parameters are for atoms at rest. Velocities are for the γ ray of 23.87 keV. The splitting has the sign of eQVzz, for the excited level's tabulated quadrupole moment Q of −132 mb (Stone, IAEA, INDC(NDS)-0833, 2021).", "The isomer shift is against CaSnO₃ or SnO₂, from the density at the nucleus by a straight line that is fitted to the measured shifts of 27 sites. How well it ranks similar crystals hasn't been tested.", "Spin–orbit coupling is left out, which can move the gradients at and beside Sn. In our tests it moved some heavy elements' by next to nothing, and Bi's in Bi₂Se₃ by over half."], "values": {"sites": {"Sn": {"isomer_shift_mm_per_s": 1.46, "quadrupole_splitting_mm_per_s": 0.63, "Vzz_1e21_V_per_m2": -7.59, "asymmetry": 0.19, "Vzz_axis": "along a"}}}, "structure": {"cell": {"a": 4.554, "b": 5.681, "c": 13.662}, "sites": [["Pd", "4g", 0, 0.2441, 0], ["Pd", "4i", 0, 0, 0.1953], ["Pd", "8l", 0, 0.2458, 0.3694], ["Sn", "4j", 0.5, 0, 0.3197], ["S", "2b", 0, 0.5, 0.5]], "relaxed_in": "r²SCAN", "starting_structure": "a calculated one from the Alexandria database"}, "ground_state": {"method": "r²SCAN", "program": "dft", "energy_above_hull_meV_per_atom": 59, "magnetic_order": "none"}, "notes_on_the_results": {"notes": ["By Löwdin's projections, Sn's valence shell holds 1.35 s and 2.67 p electrons, of which the p orbital along the axis of Vzz holds 0.94 electrons, and the two across it 0.87 each on average. These counts move charge from anions to cations, so they compare only between sites with like neighbours, and to about 0.03 electron. In our tests an imbalance of under 0.2 electron followed the gradient poorly. In a few test crystals an s electron was worth about +3.6 mm/s of shift, and a p electron −0.4.", "The remaining notes are on the crystal's structure and ground state.", "The crystal's relaxation began in space group C2/m with 11 atoms in the primitive cell, and ended within 0.03 Å of the higher symmetry of space group Immm."]}, "run_times": {"this_property": ["r²SCAN single point with electric field gradients, 2 runs (11 atoms): 10 s (540 k-points) and 26 s (1,125 k-points) on 16 vCPUs.", "r²SCAN single point (11 atoms, 540 k-points): 14 s on 16 vCPUs (AMD EPYC).", "Together these used 13 vCPU-minutes."]}}